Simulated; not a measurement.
{"formula": "NaLiHgTe2", "space_group": "C2/m", "property": "electric field gradients and quadrupole couplings", "method": {"name": "r²SCAN+rVV10", "program": "dft", "known_error": "These runs use's own PAW data, which differ from the ground state's."}, "notes": ["The gradients are for atoms at rest. Vzz is the tensor's principal value of largest size. A coupling is the size of eQVzz/h, for the isotope's tabulated quadrupole moment Q (Stone, IAEA, INDC(NDS)-0833, 2021). A site's number counts its element's sites in the structure's order.", "Spin–orbit coupling is left out, which can move the gradients at and beside Hg and Te. In our tests it moved some heavy elements' by next to nothing, and Bi's in Bi₂Se₃ by over half.", "We haven't compared a gradient at Hg with measurement, so the known error doesn't cover it.", "The remaining notes are on the crystal's structure and ground state.", "Without spin–orbit coupling, a narrow gap in r²SCAN+rVV10 of a compound of Sb, Te, Hg or Tl can be too wide as well as too narrow.", "With spin–orbit coupling a gap in r²SCAN+rVV10 is usually too narrow, so it needn't be nearer the real one than the gap without."], "caution": "Some of these results are doubtful; see the notes after them.", "values": {"sites": {"Na": {"Vzz_1e21_V_per_m2": 0.36, "asymmetry": 0.01, "isotope": "23Na", "quadrupole_coupling_size_MHz": 0.907, "highest_NQR_line_MHz": 0.453}, "Li": {"Vzz_1e21_V_per_m2": 0.047, "asymmetry": 0.97, "isotope": "7Li", "quadrupole_coupling_size_MHz": 0.046, "highest_NQR_line_MHz": 0.026}, "Hg": {"Vzz_1e21_V_per_m2": -7.08, "asymmetry": 0.8, "Vzz_axis": "along b", "isotope": "201Hg", "quadrupole_coupling_size_MHz": 66.3, "highest_NQR_line_MHz": 36.5}, "Te1": {"Vzz_1e21_V_per_m2": -26.0, "asymmetry": 0.08}, "Te2": {"Vzz_1e21_V_per_m2": -35.0, "asymmetry": 0.59}}}, "structure": {"cell": {"a": 15.01, "b": 4.562, "c": 10.875, "beta": 128.09}, "sites": [["Na", "4i", 0.2233, 0, 0.1402], ["Li", "4i", 0.3595, 0, 0.5759], ["Hg", "4i", 0.0445, 0, 0.7034], ["Te", "4i", 0.1823, 0, 0.6003], ["Te", "4i", 0.4324, 0, 0.1244]], "relaxed_in": "r²SCAN+rVV10", "starting_structure": "a calculated one from the Alexandria database"}, "ground_state": {"method": "r²SCAN+rVV10", "program": "dft", "energy_above_hull_meV_per_atom": 40, "magnetic_order": "none"}, "notes_on_the_results": {"notes": ["Where the asymmetry is near 1, Vzz's sign and axis say little."]}, "run_times": {"this_property": ["r²SCAN+rVV10 single point with electric field gradients (10 atoms, 144 k-points): 57 s on 4 vCPUs (Intel Xeon)."]}}